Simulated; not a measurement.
{"formula": "ZrP2Se6", "space_group": "R3", "property": "lattice thermal conductivity", "of": {"temperature_K": 300}, "method": {"name": "the phonons' Boltzmann equation with three-phonon, four-phonon and isotope scattering, and wave-like tunnelling between branches, on forces from r²SCAN+rVV10", "program": "The DFT code, phono3py 4.13 and FourPhonon 1.3, with our own scripts for the force constants", "known_error": "In our test of r²SCAN+rVV10 near 300 K on 14 crystals of layers or chains, and none of molecules, it was typically a factor of 1.4 from the measured value, and mostly too high."}, "notes": ["The crystal is taken as perfectly ordered, and any mixing of its elements on one kind of site, as in a solid solution, would usually lower the conductivity, and greatly if their masses differ widely.", "The conductivity is a mean over directions, for the perfect lattice as it is at 0 K, whether or not that survives to this temperature.", "The force constants were fitted to the forces in 158 randomly displaced supercells, with Born charges found by perturbation theory with r²SCAN.", "Across weak bonds the value is the least sure: in three layered crystals, other random supercells moved it by 11 to 24%, and the ratio of the best direction to the worst by up to 37%.", "The strongest bonds set the cubic forces' share, which says little of a loosely held atom.", "The carriers' medians are weighted by the heat that each mode carries, and that of the free path needn't be the product of the other two. These medians follow whichever modes still carry the heat, so more scattering can raise them.", "The carriers' speed along a direction is only its part that way, and the figures that name no direction are of the mean.", "Branches are counted from the lowest at each wavevector.", "The phonons' mesh has 1,089 wavevectors, and a listed mode's share of the heat is that of all its equivalent wavevectors together. The modes nearest Γ also stand for the longer waves that the mesh misses, so their shares, and those of the lowest frequencies, depend on the mesh.", "Tunnelling between branches is in the conductivity, and is left out of the shares of the heat and of the medians.", "An element's sites are numbered in the order in which the structure lists them.", "Wavevectors q are in the reciprocal axes of the conventional cell.", "The remaining notes are on the crystal's structure and ground state.", "The gap in r²SCAN+rVV10 is typically 20 to 30% too narrow, by our tests."], "structure": {"cell": {"a": 6.484, "c": 20.136}, "sites": [["Zr", "3a", 0, 0, 0], ["P", "3a", 0, 0, 0.2771], ["P", "3a", 0, 0, 0.387], ["Se", "9b", 0.0028, 0.3598, 0.752], ["Se", "9b", 0.0066, 0.6397, 0.5794]], "relaxed_in": "r²SCAN+rVV10", "starting_structure": "a calculated one from the Alexandria database"}, "values": {"conductivity_W_per_m_K": 2.1, "conductivity_by_axis_W_per_m_K": {"a": 2.8, "b": 2.8, "c": 0.82}, "isotopically_pure_conductivity_W_per_m_K": 2.1, "conductivity_in_100_nm_grains_W_per_m_K": 1.4, "conductivity_by_axis_within_one_100_nm_grain_W_per_m_K": {"a": 1.9, "b": 1.9, "c": 0.51}, "frequency_below_which_heat_is_carried_in_100_nm_grains_cm-1": {"50%": 37, "90%": 109}, "percent_of_heat_by_the_lowest_three_branches_in_100_nm_grains": 81, "lattice_thermal_diffusivity_mm2_per_s": 1.5, "isochoric_heat_capacity_MJ_per_m3_K": 1.38, "heat_carriers": {"median_free_path_nm": 37, "median_speed_km_per_s": 1.7, "median_lifetime_ps": 20, "percent_of_heat_capacity_that_carries_half_the_heat": 1.2}, "heat_carriers_along_the_best_direction": {"median_speed_km_per_s": 1.4, "median_lifetime_ps": 16, "percent_of_heat_capacity_that_carries_half_the_heat": 0.88}, "heat_carriers_along_the_worst_direction": {"median_speed_km_per_s": 1.3, "median_lifetime_ps": 32, "percent_of_heat_capacity_that_carries_half_the_heat": 0.21}, "frequency_below_which_heat_is_carried_cm-1": {"50%": 31, "90%": 82}, "percent_of_heat_by_frequency_cm-1": {"0 to 20": 25, "20 to 40": 43, "40 to 60": 19, "60 to 80": 3, "80 to 100": 2, "100 to 120": 4, "over 120": 5}, "percent_of_heat_by_branch": {"1": 22, "2": 31, "3": 33, "4": 0, "5": 1, "6": 1, "7 to 27": 11}, "modes_that_carry_the_most_heat": [{"branch": 3, "at": "q = (1/11, 0, 0)", "equivalent_wavevectors": 6, "frequency_cm-1": 19, "speed_km_per_s": 3.4, "lifetime_ps": 62, "percent_of_heat": 5.8}, {"branch": 2, "at": "q = (1/11, 0, 0)", "equivalent_wavevectors": 6, "frequency_cm-1": 11, "speed_km_per_s": 2.0, "lifetime_ps": 120, "percent_of_heat": 3.7}, {"branch": 3, "at": "q = (1/11, 0, 1/3)", "equivalent_wavevectors": 6, "frequency_cm-1": 21, "speed_km_per_s": 3.0, "lifetime_ps": 39, "percent_of_heat": 2.6}, {"branch": 3, "at": "q = (0, 1/11, 1/3)", "equivalent_wavevectors": 6, "frequency_cm-1": 21, "speed_km_per_s": 3.0, "lifetime_ps": 37, "percent_of_heat": 2.5}, {"branch": 2, "at": "q = (0, 1/11, 1/3)", "equivalent_wavevectors": 6, "frequency_cm-1": 15, "speed_km_per_s": 1.9, "lifetime_ps": 68, "percent_of_heat": 1.8}, {"branch": 2, "at": "q = (1/11, 0, 1/3)", "equivalent_wavevectors": 6, "frequency_cm-1": 15, "speed_km_per_s": 1.9, "lifetime_ps": 71, "percent_of_heat": 1.8}, {"branch": 1, "at": "q = (0, 1/11, 1/3)", "equivalent_wavevectors": 6, "frequency_cm-1": 13, "speed_km_per_s": 1.8, "lifetime_ps": 67, "percent_of_heat": 1.5}, {"branch": 1, "at": "q = (1/11, 0, 1/3)", "equivalent_wavevectors": 6, "frequency_cm-1": 13, "speed_km_per_s": 1.8, "lifetime_ps": 64, "percent_of_heat": 1.5}], "heat_capacity_weighted_anharmonic_linewidth_percent_of_frequency": 1.4, "cubic_forces_at_classical_thermal_displacements_percent_of_harmonic": 17, "four_phonon_percent_of_heat_carrying_phonons_scattering": 7, "tunnelling_percent_of_conductivity": 3}, "ground_state": {"method": "r²SCAN+rVV10", "program": "dft", "energy_above_hull_meV_per_atom": 0, "magnetic_order": "none"}, "notes_on_the_results": {"notes": ["The conductivity would be 9% higher without four-phonon scattering, and 2% lower in the relaxation-time approximation.", "Our own correction for the longest sound waves, which phono3py's mesh samples poorly, gives 10% of the conductivity.", "The grains' walls are taken to scatter every phonon. The conductivity in grains includes 0.06 W/(m K) of tunnelling, which was calculated again with the walls' scattering added to the modes' widths. The values by axis within one grain include tunnelling.", "By the fitted force constants, the lowest optical mode at Γ is 62 cm⁻¹, moving the atoms mostly perpendicular to c, with 90% of its kinetic energy on Se (49% on Se2 and 41% on Se1); and the lowest mode of the waves that double the cell, at q = (0, 0, 3/2), is 23 cm⁻¹, moving the atoms mostly perpendicular to c, with 74% of its kinetic energy on Se (38% on Se2 and 36% on Se1), 16% on Zr and 10% on P. Under 40 cm⁻¹ the fit can be off by tens of cm⁻¹, and can hide a weak instability. A mode can be low because its atoms are heavy, so these shares needn't show which atom is held most loosely.", "A separate calculation of its harmonic spectrum, by frozen waves, found no imaginary mode at its own wavevectors."]}, "run_times": {"this_property": ["Drawing of randomly displaced supercells: 2 s on 4 vCPUs (AMD EPYC).", "r²SCAN+rVV10 single point, 156 runs: from 9 s (27 atoms, 12 k-points) to 19 s (45 atoms, 2×2×2 k-mesh) on 16 vCPUs (AMD EPYC), summing to 33 min.", "r²SCAN+rVV10 single point, 6 runs (27 atoms, 9 k-points): 22 to 25 s each on 4 vCPUs (AMD EPYC), summing to 2.4 min.", "r²SCAN DFPT permittivity and Born charges with their ground state (9 atoms, 81 k-points, further k-points of its own for the field's response): 52 s on 4 vCPUs (Intel Xeon Platinum 8259CL).", "phono3py and FourPhonon, phonon Boltzmann transport with three-phonon scattering and randomly sampled four-phonon processes, after a fit of force constants to given forces (9 atoms, 1,089 three-phonon q-points): 7.8 min on 16 vCPUs (AMD EPYC).", "Together these used 11 vCPU-hours."]}}